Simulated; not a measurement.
{"material": "amorphous Al₀.₆La₀.₄O₀.₉₁N₀.₃₉ on GaN", "family": "amorphous insulators on GaN and silicon carbide", "design": {"channel": "GaN", "host": "Al", "guest": "La", "share": 0.4, "nitrogen": 0.3}, "what": "one periodic stack of amorphous Al₀.₆La₀.₄O₀.₉₁N₀.₃₉ and GaN(0001), with two interfaces", "formula": "Al30Ga120La20H18N142O51", "method": "Quenched from the melt with the learned potential PET-MAD, and partly relaxed in r²SCAN with the channel's inner planes held. The barriers use this stack's line-up, HSE06 edges for the channel, and dielectric-dependent PBE0 edges for the vibrating glass. The channel is two mirrored halves, whose backs are capped with hydrogen and face each other across a gap.", "check_against_measurements": {"summary": "Barriers for holes were compared with 18 photoemission values from three groups, mostly of simple oxides on GaN. A change of insulator within one group's values was 0.63 eV off, against 1.03 eV for predicting no change, but among the metal oxides alone it was hardly better than predicting no change. Barriers for electrons failed the same check (1.6 eV off, no better than no change), and oxynitrides, the interface's own dipole and the other properties are unchecked.", "properties": {"barrier for holes": {"bar": "missed, with an error in a change of 0.63 eV, where 0.5 was allowed and predicting no change gives 1.03", "least_change_taken_as_resolved": "0.65 eV"}}, "failed": {"barrier for electrons": "an error in a change of 1.63 eV, against a bar of 0.50 and 1.60 for predicting no change"}}, "known_limit": "Against 12 measured cases on GaN and SiC, ten of this method's conduction edges were within about 0.8 eV, as often high as low. MgO's was about 3 eV too low, and that of an oxide of Al and Ti 1.5 eV too high. So a change in the barrier for electrons between insulators was no better than predicting none.", "caveats": ["By our own rule, a cell is partly crystallised if its cations' strongest Bragg peak is over half a perfect crystal's. Glassy ones have 0.15 to 0.4 of it, and some lie between.", "The hybrid's gaps of these glasses can miss those of real films by about 2 eV either way. Silica's is 9.9 eV against a measured 8.9 (Afanas'ev and Stesmans, 2000), and MgO's barriers on GaN are 2.3 eV for holes and 0.1 for electrons, against a measured 1.2 and 2.8 (Supardan and colleagues, 2019)."], "against_photoemission": "This very pair wasn't compared. In the check's Al₂O₃ on GaN, the insulator's conduction edge over the channel's valence edge is 0.13 eV above the median of 3 series of measurements (whose values span 0.8 eV), and the barrier for holes is within 0.1 eV of the median of 2 series of measurements (whose values span 0.8 eV). In the check's Al₀.₆₄Ti₀.₃₆O₁.₆₈ on GaN, the insulator's conduction edge over the channel's valence edge is 1.55 eV above one group's measured value, and the barrier for holes is 0.66 eV above one group's measured value. Nitrogen moves the valence edge, and this design may miss by another amount.", "quench_ps": 13.8, "partly_crystallised": false, "strongest_bragg_peak_of_the_cations": 0.16, "barriers_ev": {"electrons": 1.086, "holes": 0.138}, "r2scan_gap_at_one_k_point_ev": 1.742, "largest_force_left_ev_angstrom": 0.095, "structure_from_learned_potential": {"lattice_angstrom": [[9.567, 5.524, 0.0], [-9.567, 5.524, 0.0], [0.0, 0.0, 47.598]], "sites_fractional": [["Ga", 0.019, 0.5007, 0.5891], ["Ga", 0.1672, 0.8416, 0.5909], ["Ga", 0.9922, 0.9963, 0.5888], ["Ga", 0.1815, 0.3369, 0.5922], ["Ga", 0.3106, 0.6529, 0.5886], ["Ga", 0.3318, 0.1833, 0.5897], ["Ga", 0.4804, 0.4835, 0.5874], ["Ga", 0.6504, 0.8064, 0.5891], ["Ga", 0.4908, 0.0053, 0.5911], ["Ga", 0.6709, 0.3325, 0.5881], ["Ga", 0.8418, 0.6668, 0.5868], ["Ga", 0.8245, 0.1586, 0.5917], ["N", 0.1635, 0.6767, 0.5741], ["N", 0.3305, 0.0108, 0.5764], ["N", 0.1567, 0.1625, 0.5755], ["N", 0.3298, 0.5026, 0.5738], ["N", 0.4877, 0.828, 0.5793], ["N", 0.5066, 0.3331, 0.5742], ["N", 0.6631, 0.6492, 0.575], ["N", 0.8174, 0.9872, 0.578], ["N", 0.6644, 0.1625, 0.5761], ["N", 0.8443, 0.4975, 0.577], ["N", 0.9999, 0.836, 0.5747], ["N", 0.9994, 0.3218, 0.5784], ["Ga", 0.1661, 0.6686, 0.534], ["Ga", 0.3327, 0.0015, 0.5355], ["Ga", 0.1655, 0.1662, 0.5349], ["Ga", 0.3325, 0.5001, 0.5336], ["Ga", 0.498, 0.8331, 0.536], ["Ga", 0.5008, 0.3328, 0.5339], ["Ga", 0.6664, 0.6643, 0.5343], ["Ga", 0.8315, 0.9988, 0.5357], ["Ga", 0.6664, 0.1657, 0.5351], ["Ga", 0.8351, 0.4995, 0.5351], ["Ga", 0.0013, 0.8344, 0.5344], ["Ga", 0.0001, 0.3308, 0.536], ["N", 0.0, 0.5, 0.5215], ["N", 0.1667, 0.8333, 0.5215], ["N", 0.0, 0.0, 0.5215], ["N", 0.1667, 0.3333, 0.5215], ["N", 0.3333, 0.6667, 0.5215], ["N", 0.3333, 0.1667, 0.5215], ["N", 0.5, 0.5, 0.5215], ["N", 0.6667, 0.8333, 0.5215], ["N", 0.5, 0.0, 0.5215], ["N", 0.6667, 0.3333, 0.5215], ["N", 0.8333, 0.6667, 0.5215], ["N", 0.8333, 0.1667, 0.5215], ["Ga", 0.0, 0.5, 0.4803], ["Ga", 0.1667, 0.8333, 0.4803], ["Ga", 0.0, 0.0, 0.4803], ["Ga", 0.1667, 0.3333, 0.4803], ["Ga", 0.3333, 0.6667, 0.4803], ["Ga", 0.3333, 0.1667, 0.4803], ["Ga", 0.5, 0.5, 0.4803], ["Ga", 0.6667, 0.8333, 0.4803], ["Ga", 0.5, 0.0, 0.4803], ["Ga", 0.6667, 0.3333, 0.4803], ["Ga", 0.8333, 0.6667, 0.4803], ["Ga", 0.8333, 0.1667, 0.4803], ["N", 0.1667, 0.6667, 0.4669], ["N", 0.3333, 1.0, 0.4669], ["N", 0.1667, 0.1667, 0.4669], ["N", 0.3333, 0.5, 0.4669], ["N", 0.5, 0.8333, 0.4669], ["N", 0.5, 0.3333, 0.4669], ["N", 0.6667, 0.6667, 0.4669], ["N", 0.8333, 1.0, 0.4669], ["N", 0.6667, 0.1667, 0.4669], ["N", 0.8333, 0.5, 0.4669], ["N", 0.0, 0.8333, 0.4669], ["N", 1.0, 0.3333, 0.4669], ["Ga", 0.1667, 0.6667, 0.4258], ["Ga", 0.3333, 1.0, 0.4258], ["Ga", 0.1667, 0.1667, 0.4258], ["Ga", 0.3333, 0.5, 0.4258], ["Ga", 0.5, 0.8333, 0.4258], ["Ga", 0.5, 0.3333, 0.4258], ["Ga", 0.6667, 0.6667, 0.4258], ["Ga", 0.8333, 1.0, 0.4258], ["Ga", 0.6667, 0.1667, 0.4258], ["Ga", 0.8333, 0.5, 0.4258], ["Ga", 0.0, 0.8333, 0.4258], ["Ga", 1.0, 0.3333, 0.4258], ["N", 0.0, 0.5, 0.4123], ["N", 0.1667, 0.8333, 0.4123], ["N", 0.0, 0.0, 0.4123], ["N", 0.1667, 0.3333, 0.4123], ["N", 0.3333, 0.6667, 0.4123], ["N", 0.3333, 0.1667, 0.4123], ["N", 0.5, 0.5, 0.4123], ["N", 0.6667, 0.8333, 0.4123], ["N", 0.5, 0.0, 0.4123], ["N", 0.6667, 0.3333, 0.4123], ["N", 0.8333, 0.6667, 0.4123], ["N", 0.8333, 0.1667, 0.4123], ["Ga", 0.0, 0.5, 0.3712], ["Ga", 0.1667, 0.8333, 0.3712], ["Ga", 0.0, 0.0, 0.3712], ["Ga", 0.1667, 0.3333, 0.3712], ["Ga", 0.3333, 0.6667, 0.3712], ["Ga", 0.3333, 0.1667, 0.3712], ["Ga", 0.5, 0.5, 0.3712], ["Ga", 0.6667, 0.8333, 0.3712], ["Ga", 0.5, 0.0, 0.3712], ["Ga", 0.6667, 0.3333, 0.3712], ["Ga", 0.8333, 0.6667, 0.3712], ["Ga", 0.8333, 0.1667, 0.3712], ["N", 0.1667, 0.6667, 0.3578], ["N", 0.3333, 1.0, 0.3578], ["N", 0.1667, 0.1667, 0.3578], ["N", 0.3333, 0.5, 0.3578], ["N", 0.5, 0.8333, 0.3578], ["N", 0.5, 0.3333, 0.3578], ["N", 0.6667, 0.6667, 0.3578], ["N", 0.8333, 1.0, 0.3578], ["N", 0.6667, 0.1667, 0.3578], ["N", 0.8333, 0.5, 0.3578], ["N", 0.0, 0.8333, 0.3578], ["N", 1.0, 0.3333, 0.3578], ["H", 0.3333, 1.0, 0.3363], ["H", 0.1667, 0.1667, 0.3363], ["H", 0.3333, 0.5, 0.3363], ["H", 0.5, 0.8333, 0.3363], ["H", 0.6667, 0.6667, 0.3363], ["H", 0.6667, 0.1667, 0.3363], ["H", 0.8333, 0.5, 0.3363], ["H", 0.0, 0.8333, 0.3363], ["H", 1.0, 0.3333, 0.3363], ["Ga", 0.001, 0.4998, 0.0016], ["Ga", 0.1657, 0.8313, 0.0009], ["Ga", 0.0044, 0.0024, 0.0008], ["Ga", 0.1625, 0.329, 0.9981], ["Ga", 0.333, 0.6659, 0.0022], ["Ga", 0.339, 0.1689, 0.9962], ["Ga", 0.4968, 0.5026, 0.9977], ["Ga", 0.6764, 0.8386, 0.9987], ["Ga", 0.4988, 0.999, 0.0085], ["Ga", 0.6671, 0.3426, 0.0007], ["Ga", 0.837, 0.6724, 0.9986], ["Ga", 0.8268, 0.1718, 0.0003], ["N", 0.167, 0.6683, 0.0146], ["N", 0.3314, 0.9993, 0.0135], ["N", 0.1725, 0.1682, 0.0128], ["N", 0.3305, 0.4974, 0.0136], ["N", 0.5048, 0.8342, 0.0135], ["N", 0.4975, 0.3351, 0.0129], ["N", 0.6679, 0.6691, 0.0129], ["N", 0.8379, 0.008, 0.0129], ["N", 0.6617, 0.1712, 0.0144], ["N", 0.8359, 0.5032, 0.0138], ["N", 0.0018, 0.8353, 0.0141], ["N", 0.9967, 0.3321, 0.0137], ["Ga", 0.1665, 0.6669, 0.0552], ["Ga", 0.3307, 0.0006, 0.0553], ["Ga", 0.1681, 0.1676, 0.0537], ["Ga", 0.3332, 0.4981, 0.0542], ["Ga", 0.5011, 0.8312, 0.0555], ["Ga", 0.4987, 0.3335, 0.0538], ["Ga", 0.6666, 0.6661, 0.0537], ["Ga", 0.8342, 0.0009, 0.0542], ["Ga", 0.6684, 0.1696, 0.0558], ["Ga", 0.8339, 0.5011, 0.0546], ["Ga", 0.9993, 0.833, 0.0547], ["Ga", 0.0007, 0.3333, 0.0545], ["N", 0.0, 0.5, 0.068], ["N", 0.1667, 0.8333, 0.068], ["N", 0.0, 0.0, 0.068], ["N", 0.1667, 0.3333, 0.068], ["N", 0.3333, 0.6667, 0.068], ["N", 0.3333, 0.1667, 0.068], ["N", 0.5, 0.5, 0.068], ["N", 0.6667, 0.8333, 0.068], ["N", 0.5, 0.0, 0.068], ["N", 0.6667, 0.3333, 0.068], ["N", 0.8333, 0.6667, 0.068], ["N", 0.8333, 0.1667, 0.068], ["Ga", 0.0, 0.5, 0.1091], ["Ga", 0.1667, 0.8333, 0.1091], ["Ga", 0.0, 0.0, 0.1091], ["Ga", 0.1667, 0.3333, 0.1091], ["Ga", 0.3333, 0.6667, 0.1091], ["Ga", 0.3333, 0.1667, 0.1091], ["Ga", 0.5, 0.5, 0.1091], ["Ga", 0.6667, 0.8333, 0.1091], ["Ga", 0.5, 0.0, 0.1091], ["Ga", 0.6667, 0.3333, 0.1091], ["Ga", 0.8333, 0.6667, 0.1091], ["Ga", 0.8333, 0.1667, 0.1091], ["N", 0.1667, 0.6667, 0.1226], ["N", 0.3333, 1.0, 0.1226], ["N", 0.1667, 0.1667, 0.1226], ["N", 0.3333, 0.5, 0.1226], ["N", 0.5, 0.8333, 0.1226], ["N", 0.5, 0.3333, 0.1226], ["N", 0.6667, 0.6667, 0.1226], ["N", 0.8333, 1.0, 0.1226], ["N", 0.6667, 0.1667, 0.1226], ["N", 0.8333, 0.5, 0.1226], ["N", 0.0, 0.8333, 0.1226], ["N", 1.0, 0.3333, 0.1226], ["Ga", 0.1667, 0.6667, 0.1637], ["Ga", 0.3333, 1.0, 0.1637], ["Ga", 0.1667, 0.1667, 0.1637], ["Ga", 0.3333, 0.5, 0.1637], ["Ga", 0.5, 0.8333, 0.1637], ["Ga", 0.5, 0.3333, 0.1637], ["Ga", 0.6667, 0.6667, 0.1637], ["Ga", 0.8333, 1.0, 0.1637], ["Ga", 0.6667, 0.1667, 0.1637], ["Ga", 0.8333, 0.5, 0.1637], ["Ga", 0.0, 0.8333, 0.1637], ["Ga", 1.0, 0.3333, 0.1637], ["N", 0.0, 0.5, 0.1771], ["N", 0.1667, 0.8333, 0.1771], ["N", 0.0, 0.0, 0.1771], ["N", 0.1667, 0.3333, 0.1771], ["N", 0.3333, 0.6667, 0.1771], ["N", 0.3333, 0.1667, 0.1771], ["N", 0.5, 0.5, 0.1771], ["N", 0.6667, 0.8333, 0.1771], ["N", 0.5, 0.0, 0.1771], ["N", 0.6667, 0.3333, 0.1771], ["N", 0.8333, 0.6667, 0.1771], ["N", 0.8333, 0.1667, 0.1771], ["Ga", 0.0, 0.5, 0.2183], ["Ga", 0.1667, 0.8333, 0.2183], ["Ga", 0.0, 0.0, 0.2183], ["Ga", 0.1667, 0.3333, 0.2183], ["Ga", 0.3333, 0.6667, 0.2183], ["Ga", 0.3333, 0.1667, 0.2183], ["Ga", 0.5, 0.5, 0.2183], ["Ga", 0.6667, 0.8333, 0.2183], ["Ga", 0.5, 0.0, 0.2183], ["Ga", 0.6667, 0.3333, 0.2183], ["Ga", 0.8333, 0.6667, 0.2183], ["Ga", 0.8333, 0.1667, 0.2183], ["N", 0.1667, 0.6667, 0.2317], ["N", 0.3333, 1.0, 0.2317], ["N", 0.1667, 0.1667, 0.2317], ["N", 0.3333, 0.5, 0.2317], ["N", 0.5, 0.8333, 0.2317], ["N", 0.5, 0.3333, 0.2317], ["N", 0.6667, 0.6667, 0.2317], ["N", 0.8333, 1.0, 0.2317], ["N", 0.6667, 0.1667, 0.2317], ["N", 0.8333, 0.5, 0.2317], ["N", 0.0, 0.8333, 0.2317], ["N", 1.0, 0.3333, 0.2317], ["H", 0.3333, 1.0, 0.2531], ["H", 0.1667, 0.1667, 0.2531], ["H", 0.3333, 0.5, 0.2531], ["H", 0.5, 0.8333, 0.2531], ["H", 0.6667, 0.6667, 0.2531], ["H", 0.6667, 0.1667, 0.2531], ["H", 0.8333, 0.5, 0.2531], ["H", 0.0, 0.8333, 0.2531], ["H", 1.0, 0.3333, 0.2531], ["O", 0.9162, 0.8309, 0.859], ["N", 0.8486, 0.6619, 0.9593], ["N", 0.5233, 0.9, 0.7136], ["N", 0.1647, 0.8525, 0.6301], ["La", 0.8765, 0.7903, 0.912], ["O", 0.718, 0.8773, 0.9023], ["La", 0.3935, 0.8536, 0.762], ["Al", 0.8413, 0.5057, 0.7107], ["O", 0.383, 0.4224, 0.8202], ["O", 0.3261, 0.6763, 0.6727], ["O", 0.8533, 0.5401, 0.8586], ["O", 0.165, 0.8328, 0.7722], ["O", 0.1509, 0.8261, 0.9604], ["O", 0.6359, 0.5802, 0.8582], ["Al", 0.8911, 0.2502, 0.7339], ["O", 0.6869, 0.5549, 0.9122], ["Al", 0.3025, 0.2844, 0.656], ["La", 0.3709, 0.9763, 0.8323], ["N", 0.4851, 0.0273, 0.6307], ["O", 0.7206, 0.8933, 0.673], ["O", 0.7764, 0.216, 0.8373], ["O", 0.6711, 0.337, 0.6276], ["O", 0.4592, 0.3791, 0.6766], ["Al", 0.1051, 0.3904, 0.8957], ["La", 0.9006, 0.0997, 0.9381], ["O", 0.6692, 0.3909, 0.7245], ["O", 0.1209, 0.971, 0.912], ["Al", 0.4244, 0.3055, 0.804], ["Al", 0.0507, 0.8699, 0.7513], ["La", 0.3427, 0.2548, 0.7408], ["La", 0.1998, 0.5245, 0.823], ["N", 0.7531, 0.578, 0.686], ["O", 0.0302, 0.1472, 0.8229], ["Al", 0.1024, 0.0744, 0.799], ["O", 0.1595, 0.3055, 0.6674], ["O", 0.7037, 0.8478, 0.8283], ["Al", 0.6981, 0.9144, 0.7101], ["N", 0.0217, 0.6691, 0.9098], ["O", 0.2514, 0.1049, 0.6627], ["Al", 0.5823, 0.464, 0.7036], ["La", 0.8166, 0.0888, 0.8023], ["O", 0.7779, 0.1718, 0.9624], ["N", 0.1713, 0.7139, 0.8548], ["O", 0.075, 0.2218, 0.8978], ["N", 0.5072, 0.5098, 0.9578], ["O", 0.268, 0.1963, 0.7854], ["O", 0.5064, 0.9001, 0.8069], ["O", 0.1655, 0.9949, 0.8241], ["Al", 0.4652, 0.2389, 0.8688], ["O", 0.4778, 0.1233, 0.7363], ["O", 0.4774, 0.2298, 0.8314], ["N", 0.5617, 0.3527, 0.7777], ["O", 0.9794, 0.9816, 0.6279], ["La", 0.1027, 0.0666, 0.8655], ["N", 0.1413, 0.3284, 0.9587], ["Al", 0.0039, 0.6551, 0.9477], ["La", 0.6426, 0.5285, 0.6419], ["La", 0.691, 0.6263, 0.7628], ["La", 0.5132, 0.7119, 0.9337], ["N", 0.6389, 0.3033, 0.884], ["O", 0.7439, 0.7907, 0.723], ["La", 0.0625, 0.5566, 0.7556], ["Al", 0.5364, 0.8146, 0.8363], ["O", 0.7546, 0.1416, 0.8989], ["O", 0.5001, 0.93, 0.9195], ["O", 0.4239, 0.6417, 0.8484], ["Al", 0.1726, 0.9816, 0.6922], ["La", 0.5917, 0.171, 0.9344], ["La", 0.75, 0.3934, 0.8123], ["N", 0.2464, 0.5339, 0.9124], ["O", 0.578, 0.7022, 0.6231], ["N", 0.9251, 0.6862, 0.7339], ["N", 0.3412, 0.3331, 0.6177], ["N", 0.1273, 0.0291, 0.7256], ["O", 0.3237, 0.6608, 0.9638], ["N", 0.7745, 0.2459, 0.7653], ["O", 0.2709, 0.6365, 0.7846], ["O", 0.343, 0.0615, 0.8755], ["Al", 0.7623, 0.7302, 0.8375], ["O", 0.0328, 0.5242, 0.9621], ["Al", 0.0115, 0.5881, 0.876], ["La", 0.9284, 0.0931, 0.665], ["O", 0.6981, 0.865, 0.9607], ["Al", 0.4548, 0.4992, 0.8524], ["Al", 0.1668, 0.9905, 0.9482], ["O", 0.0189, 0.9969, 0.9614], ["Al", 0.3402, 0.7891, 0.7], ["N", 0.3398, 0.1391, 0.9562], ["Al", 0.6285, 0.9644, 0.8928], ["Al", 0.6287, 0.268, 0.7529], ["Al", 0.9924, 0.0771, 0.7409], ["Al", 0.0012, 0.8403, 0.6401], ["O", 0.1617, 0.5256, 0.6178], ["N", 0.7893, 0.6423, 0.8071], ["N", 0.9695, 0.9613, 0.773], ["Al", 0.1788, 0.507, 0.9492], ["O", 0.9937, 0.8638, 0.6783], ["O", 0.86, 0.6866, 0.626], ["La", 0.0244, 0.7431, 0.8177], ["N", 0.3178, 0.9385, 0.6877], ["La", 0.2612, 0.8311, 0.9004], ["La", 0.5274, 0.8397, 0.6495], ["La", 0.3177, 0.3228, 0.931], ["Al", 0.7837, 0.2675, 0.8727], ["Al", 0.8566, 0.7499, 0.7034], ["O", 0.3952, 0.3515, 0.8764], ["O", 0.995, 0.5175, 0.8044], ["Al", 0.6498, 0.1823, 0.6438], ["O", 0.797, 0.1594, 0.6319], ["N", 0.9493, 0.4205, 0.7113], ["Al", 0.6746, 0.5194, 0.9489], ["N", 0.8589, 0.0824, 0.7169], ["O", 0.4925, 0.4896, 0.7309], ["O", 0.6665, 0.3629, 0.9615], ["O", 0.9724, 0.4032, 0.8781], ["O", 0.524, 0.9215, 0.8627], ["Al", 0.7036, 0.4916, 0.8798], ["La", 0.118, 0.4873, 0.6681], ["Al", 0.5043, 0.0565, 0.7038], ["O", 0.6297, 0.167, 0.68], ["O", 0.2432, 0.6957, 0.7283], ["O", 0.0427, 0.2542, 0.7527], ["Al", 0.3178, 0.9842, 0.6487]]}, "structure_after_r2scan": {"lattice_angstrom": [[9.567, 5.524, 0.0], [-9.567, 5.524, 0.0], [0.0, 0.0, 47.598]], "sites_fractional": [["Ga", 0.0192, 0.5005, 0.5893], ["Ga", 0.1689, 0.8419, 0.5909], ["Ga", 0.9939, 0.9973, 0.589], ["Ga", 0.1822, 0.3373, 0.5924], ["Ga", 0.3115, 0.6527, 0.5889], ["Ga", 0.3328, 0.1844, 0.5901], ["Ga", 0.4808, 0.4842, 0.588], ["Ga", 0.6513, 0.8067, 0.5889], ["Ga", 0.4918, 0.0062, 0.591], ["Ga", 0.6719, 0.3333, 0.5882], ["Ga", 0.8432, 0.6679, 0.5869], ["Ga", 0.8258, 0.1593, 0.5915], ["N", 0.1643, 0.676, 0.5742], ["N", 0.3314, 0.0115, 0.5763], ["N", 0.158, 0.1633, 0.5755], ["N", 0.3299, 0.5024, 0.5739], ["N", 0.4889, 0.8284, 0.5791], ["N", 0.5075, 0.3339, 0.5743], ["N", 0.6643, 0.6497, 0.5751], ["N", 0.8188, 0.9876, 0.5779], ["N", 0.6657, 0.1637, 0.576], ["N", 0.845, 0.4984, 0.577], ["N", 0.0014, 0.837, 0.5747], ["N", 1.0, 0.3221, 0.5782], ["Ga", 0.1663, 0.6686, 0.5342], ["Ga", 0.3327, 0.0019, 0.5356], ["Ga", 0.1656, 0.1663, 0.5351], ["Ga", 0.3325, 0.5001, 0.5338], ["Ga", 0.4976, 0.833, 0.5362], ["Ga", 0.5008, 0.3329, 0.5342], ["Ga", 0.6663, 0.664, 0.5345], ["Ga", 0.8316, 0.9988, 0.5359], ["Ga", 0.6665, 0.1659, 0.5352], ["Ga", 0.8354, 0.4996, 0.5353], ["Ga", 0.0015, 0.8347, 0.5345], ["Ga", 0.0004, 0.3309, 0.5361], ["N", 0.0, 0.5, 0.5215], ["N", 0.1667, 0.8333, 0.5215], ["N", 0.0, 0.0, 0.5215], ["N", 0.1667, 0.3333, 0.5215], ["N", 0.3333, 0.6667, 0.5215], ["N", 0.3333, 0.1667, 0.5215], ["N", 0.5, 0.5, 0.5215], ["N", 0.6667, 0.8333, 0.5215], ["N", 0.5, 0.0, 0.5215], ["N", 0.6667, 0.3333, 0.5215], ["N", 0.8333, 0.6667, 0.5215], ["N", 0.8333, 0.1667, 0.5215], ["Ga", 0.0, 0.5, 0.4803], ["Ga", 0.1667, 0.8333, 0.4803], ["Ga", 0.0, 0.0, 0.4803], ["Ga", 0.1667, 0.3333, 0.4803], ["Ga", 0.3333, 0.6667, 0.4803], ["Ga", 0.3333, 0.1667, 0.4803], ["Ga", 0.5, 0.5, 0.4803], ["Ga", 0.6667, 0.8333, 0.4803], ["Ga", 0.5, 0.0, 0.4803], ["Ga", 0.6667, 0.3333, 0.4803], ["Ga", 0.8333, 0.6667, 0.4803], ["Ga", 0.8333, 0.1667, 0.4803], ["N", 0.1667, 0.6667, 0.4669], ["N", 0.3333, 1.0, 0.4669], ["N", 0.1667, 0.1667, 0.4669], ["N", 0.3333, 0.5, 0.4669], ["N", 0.5, 0.8333, 0.4669], ["N", 0.5, 0.3333, 0.4669], ["N", 0.6667, 0.6667, 0.4669], ["N", 0.8333, 1.0, 0.4669], ["N", 0.6667, 0.1667, 0.4669], ["N", 0.8333, 0.5, 0.4669], ["N", 0.0, 0.8333, 0.4669], ["N", 1.0, 0.3333, 0.4669], ["Ga", 0.1667, 0.6667, 0.4258], ["Ga", 0.3333, 1.0, 0.4258], ["Ga", 0.1667, 0.1667, 0.4258], ["Ga", 0.3333, 0.5, 0.4258], ["Ga", 0.5, 0.8333, 0.4258], ["Ga", 0.5, 0.3333, 0.4258], ["Ga", 0.6667, 0.6667, 0.4258], ["Ga", 0.8333, 1.0, 0.4258], ["Ga", 0.6667, 0.1667, 0.4258], ["Ga", 0.8333, 0.5, 0.4258], ["Ga", 0.0, 0.8333, 0.4258], ["Ga", 1.0, 0.3333, 0.4258], ["N", 0.0, 0.5, 0.4123], ["N", 0.1667, 0.8333, 0.4123], ["N", 0.0, 0.0, 0.4123], ["N", 0.1667, 0.3333, 0.4123], ["N", 0.3333, 0.6667, 0.4123], ["N", 0.3333, 0.1667, 0.4123], ["N", 0.5, 0.5, 0.4123], ["N", 0.6667, 0.8333, 0.4123], ["N", 0.5, 0.0, 0.4123], ["N", 0.6667, 0.3333, 0.4123], ["N", 0.8333, 0.6667, 0.4123], ["N", 0.8333, 0.1667, 0.4123], ["Ga", 0.0, 0.5, 0.3712], ["Ga", 0.1667, 0.8333, 0.3712], ["Ga", 0.0, 0.0, 0.3712], ["Ga", 0.1667, 0.3333, 0.3712], ["Ga", 0.3333, 0.6667, 0.3712], ["Ga", 0.3333, 0.1667, 0.3712], ["Ga", 0.5, 0.5, 0.3712], ["Ga", 0.6667, 0.8333, 0.3712], ["Ga", 0.5, 0.0, 0.3712], ["Ga", 0.6667, 0.3333, 0.3712], ["Ga", 0.8333, 0.6667, 0.3712], ["Ga", 0.8333, 0.1667, 0.3712], ["N", 0.1667, 0.6667, 0.3578], ["N", 0.3333, 1.0, 0.3578], ["N", 0.1667, 0.1667, 0.3578], ["N", 0.3333, 0.5, 0.3578], ["N", 0.5, 0.8333, 0.3578], ["N", 0.5, 0.3333, 0.3578], ["N", 0.6667, 0.6667, 0.3578], ["N", 0.8333, 1.0, 0.3578], ["N", 0.6667, 0.1667, 0.3578], ["N", 0.8333, 0.5, 0.3578], ["N", 0.0, 0.8333, 0.3578], ["N", 1.0, 0.3333, 0.3578], ["H", 0.3333, 1.0, 0.3363], ["H", 0.1667, 0.1667, 0.3363], ["H", 0.3333, 0.5, 0.3363], ["H", 0.5, 0.8333, 0.3363], ["H", 0.6667, 0.6667, 0.3363], ["H", 0.6667, 0.1667, 0.3363], ["H", 0.8333, 0.5, 0.3363], ["H", 0.0, 0.8333, 0.3363], ["H", 1.0, 0.3333, 0.3363], ["Ga", 0.002, 0.5, 0.0014], ["Ga", 0.1664, 0.8315, 0.0009], ["Ga", 0.0054, 0.0028, 0.0009], ["Ga", 0.1639, 0.3298, 0.9979], ["Ga", 0.3343, 0.6664, 0.002], ["Ga", 0.34, 0.1695, 0.9962], ["Ga", 0.4978, 0.503, 0.9975], ["Ga", 0.6768, 0.8383, 0.9987], ["Ga", 0.4996, 0.9993, 0.0081], ["Ga", 0.6678, 0.3427, 0.0005], ["Ga", 0.838, 0.6725, 0.9983], ["Ga", 0.8279, 0.1717, 1.0], ["N", 0.1682, 0.6686, 0.0146], ["N", 0.3321, 0.9993, 0.0136], ["N", 0.1734, 0.1689, 0.0129], ["N", 0.3317, 0.4982, 0.0137], ["N", 0.5056, 0.8347, 0.0135], ["N", 0.4988, 0.3355, 0.013], ["N", 0.6693, 0.6692, 0.0129], ["N", 0.8387, 0.0082, 0.0129], ["N", 0.663, 0.1717, 0.0141], ["N", 0.837, 0.5031, 0.0137], ["N", 0.0025, 0.8353, 0.0141], ["N", 0.9975, 0.3323, 0.0136], ["Ga", 0.1665, 0.6669, 0.0551], ["Ga", 0.3307, 0.0006, 0.0551], ["Ga", 0.1683, 0.1679, 0.0537], ["Ga", 0.3333, 0.4982, 0.0541], ["Ga", 0.5011, 0.8313, 0.0553], ["Ga", 0.4988, 0.3337, 0.0537], ["Ga", 0.6668, 0.666, 0.0536], ["Ga", 0.8344, 0.0011, 0.0541], ["Ga", 0.6684, 0.1698, 0.0556], ["Ga", 0.834, 0.5012, 0.0544], ["Ga", 0.9991, 0.8329, 0.0546], ["Ga", 0.0007, 0.3334, 0.0543], ["N", 0.0, 0.5, 0.068], ["N", 0.1667, 0.8333, 0.068], ["N", 0.0, 0.0, 0.068], ["N", 0.1667, 0.3333, 0.068], ["N", 0.3333, 0.6667, 0.068], ["N", 0.3333, 0.1667, 0.068], ["N", 0.5, 0.5, 0.068], ["N", 0.6667, 0.8333, 0.068], ["N", 0.5, 0.0, 0.068], ["N", 0.6667, 0.3333, 0.068], ["N", 0.8333, 0.6667, 0.068], ["N", 0.8333, 0.1667, 0.068], ["Ga", 0.0, 0.5, 0.1091], ["Ga", 0.1667, 0.8333, 0.1091], ["Ga", 0.0, 0.0, 0.1091], ["Ga", 0.1667, 0.3333, 0.1091], ["Ga", 0.3333, 0.6667, 0.1091], ["Ga", 0.3333, 0.1667, 0.1091], ["Ga", 0.5, 0.5, 0.1091], ["Ga", 0.6667, 0.8333, 0.1091], ["Ga", 0.5, 0.0, 0.1091], ["Ga", 0.6667, 0.3333, 0.1091], ["Ga", 0.8333, 0.6667, 0.1091], ["Ga", 0.8333, 0.1667, 0.1091], ["N", 0.1667, 0.6667, 0.1226], ["N", 0.3333, 1.0, 0.1226], ["N", 0.1667, 0.1667, 0.1226], ["N", 0.3333, 0.5, 0.1226], ["N", 0.5, 0.8333, 0.1226], ["N", 0.5, 0.3333, 0.1226], ["N", 0.6667, 0.6667, 0.1226], ["N", 0.8333, 1.0, 0.1226], ["N", 0.6667, 0.1667, 0.1226], ["N", 0.8333, 0.5, 0.1226], ["N", 0.0, 0.8333, 0.1226], ["N", 1.0, 0.3333, 0.1226], ["Ga", 0.1667, 0.6667, 0.1637], ["Ga", 0.3333, 1.0, 0.1637], ["Ga", 0.1667, 0.1667, 0.1637], ["Ga", 0.3333, 0.5, 0.1637], ["Ga", 0.5, 0.8333, 0.1637], ["Ga", 0.5, 0.3333, 0.1637], ["Ga", 0.6667, 0.6667, 0.1637], ["Ga", 0.8333, 1.0, 0.1637], ["Ga", 0.6667, 0.1667, 0.1637], ["Ga", 0.8333, 0.5, 0.1637], ["Ga", 0.0, 0.8333, 0.1637], ["Ga", 1.0, 0.3333, 0.1637], ["N", 0.0, 0.5, 0.1771], ["N", 0.1667, 0.8333, 0.1771], ["N", 0.0, 0.0, 0.1771], ["N", 0.1667, 0.3333, 0.1771], ["N", 0.3333, 0.6667, 0.1771], ["N", 0.3333, 0.1667, 0.1771], ["N", 0.5, 0.5, 0.1771], ["N", 0.6667, 0.8333, 0.1771], ["N", 0.5, 0.0, 0.1771], ["N", 0.6667, 0.3333, 0.1771], ["N", 0.8333, 0.6667, 0.1771], ["N", 0.8333, 0.1667, 0.1771], ["Ga", 0.0, 0.5, 0.2183], ["Ga", 0.1667, 0.8333, 0.2183], ["Ga", 0.0, 0.0, 0.2183], ["Ga", 0.1667, 0.3333, 0.2183], ["Ga", 0.3333, 0.6667, 0.2183], ["Ga", 0.3333, 0.1667, 0.2183], ["Ga", 0.5, 0.5, 0.2183], ["Ga", 0.6667, 0.8333, 0.2183], ["Ga", 0.5, 0.0, 0.2183], ["Ga", 0.6667, 0.3333, 0.2183], ["Ga", 0.8333, 0.6667, 0.2183], ["Ga", 0.8333, 0.1667, 0.2183], ["N", 0.1667, 0.6667, 0.2317], ["N", 0.3333, 1.0, 0.2317], ["N", 0.1667, 0.1667, 0.2317], ["N", 0.3333, 0.5, 0.2317], ["N", 0.5, 0.8333, 0.2317], ["N", 0.5, 0.3333, 0.2317], ["N", 0.6667, 0.6667, 0.2317], ["N", 0.8333, 1.0, 0.2317], ["N", 0.6667, 0.1667, 0.2317], ["N", 0.8333, 0.5, 0.2317], ["N", 0.0, 0.8333, 0.2317], ["N", 1.0, 0.3333, 0.2317], ["H", 0.3333, 1.0, 0.2531], ["H", 0.1667, 0.1667, 0.2531], ["H", 0.3333, 0.5, 0.2531], ["H", 0.5, 0.8333, 0.2531], ["H", 0.6667, 0.6667, 0.2531], ["H", 0.6667, 0.1667, 0.2531], ["H", 0.8333, 0.5, 0.2531], ["H", 0.0, 0.8333, 0.2531], ["H", 1.0, 0.3333, 0.2531], ["O", 0.9198, 0.833, 0.8585], ["N", 0.8501, 0.6601, 0.9591], ["N", 0.5291, 0.9008, 0.7131], ["N", 0.1688, 0.8554, 0.6299], ["La", 0.8812, 0.788, 0.9104], ["O", 0.7249, 0.8804, 0.9023], ["La", 0.3958, 0.8552, 0.7615], ["Al", 0.8458, 0.5066, 0.7109], ["O", 0.393, 0.4268, 0.8195], ["O", 0.3333, 0.6796, 0.6721], ["O", 0.8586, 0.5409, 0.859], ["O", 0.1704, 0.8338, 0.7722], ["O", 0.1508, 0.8265, 0.9607], ["O", 0.6424, 0.5822, 0.8579], ["Al", 0.8942, 0.2498, 0.734], ["O", 0.6864, 0.5531, 0.9119], ["Al", 0.3066, 0.2844, 0.6562], ["La", 0.3769, 0.9775, 0.8325], ["N", 0.4884, 0.0307, 0.6304], ["O", 0.7271, 0.8926, 0.6732], ["O", 0.7841, 0.2168, 0.8373], ["O", 0.6767, 0.3397, 0.6276], ["O", 0.4636, 0.3795, 0.6767], ["Al", 0.1083, 0.3904, 0.896], ["La", 0.901, 0.0949, 0.9374], ["O", 0.6741, 0.3921, 0.7245], ["O", 0.1219, 0.9723, 0.9122], ["Al", 0.4317, 0.3074, 0.8037], ["Al", 0.0548, 0.8705, 0.7516], ["La", 0.3451, 0.2566, 0.7403], ["La", 0.2072, 0.5228, 0.8221], ["N", 0.7574, 0.5793, 0.6862], ["O", 0.0424, 0.153, 0.8228], ["Al", 0.1109, 0.0763, 0.799], ["O", 0.165, 0.3059, 0.6682], ["O", 0.7079, 0.8459, 0.8266], ["Al", 0.7036, 0.9144, 0.7101], ["N", 0.0249, 0.6677, 0.9098], ["O", 0.2563, 0.1057, 0.663], ["Al", 0.5871, 0.4648, 0.7037], ["La", 0.8298, 0.0942, 0.8017], ["O", 0.781, 0.1695, 0.9621], ["N", 0.1774, 0.7172, 0.8553], ["O", 0.0793, 0.2226, 0.898], ["N", 0.5093, 0.5093, 0.9578], ["O", 0.276, 0.1968, 0.7853], ["O", 0.5043, 0.8948, 0.8065], ["O", 0.1727, 0.9966, 0.8241], ["Al", 0.4704, 0.2408, 0.8686], ["O", 0.4833, 0.1238, 0.736], ["O", 0.4829, 0.232, 0.8314], ["N", 0.5686, 0.3536, 0.7775], ["O", 0.9825, 0.9836, 0.628], ["La", 0.1103, 0.069, 0.8652], ["N", 0.1453, 0.3302, 0.9586], ["Al", 0.0063, 0.6549, 0.9476], ["La", 0.6481, 0.5326, 0.6426], ["La", 0.6943, 0.6237, 0.7631], ["La", 0.5171, 0.7108, 0.9329], ["N", 0.6439, 0.3037, 0.8838], ["O", 0.7493, 0.7916, 0.7232], ["La", 0.0673, 0.5566, 0.7553], ["Al", 0.5427, 0.8158, 0.8355], ["O", 0.7605, 0.1439, 0.8987], ["O", 0.5065, 0.931, 0.9188], ["O", 0.4309, 0.6441, 0.8481], ["Al", 0.1778, 0.9814, 0.6923], ["La", 0.5965, 0.1718, 0.9334], ["La", 0.7572, 0.3932, 0.8115], ["N", 0.2513, 0.5344, 0.9124], ["O", 0.5777, 0.7014, 0.6228], ["N", 0.9304, 0.6859, 0.734], ["N", 0.3416, 0.3328, 0.6179], ["N", 0.1306, 0.0285, 0.7256], ["O", 0.3287, 0.6622, 0.9637], ["N", 0.7801, 0.2479, 0.7651], ["O", 0.279, 0.6334, 0.7833], ["O", 0.3488, 0.0649, 0.8761], ["Al", 0.7675, 0.7306, 0.8366], ["O", 0.0376, 0.5258, 0.9622], ["Al", 0.0171, 0.5884, 0.8759], ["La", 0.9326, 0.0954, 0.6656], ["O", 0.6962, 0.8624, 0.9608], ["Al", 0.4613, 0.5017, 0.8519], ["Al", 0.1673, 0.99, 0.9483], ["O", 0.0213, 0.9984, 0.9618], ["Al", 0.3471, 0.7908, 0.6995], ["N", 0.341, 0.1389, 0.9565], ["Al", 0.6354, 0.9666, 0.8923], ["Al", 0.6332, 0.2683, 0.7526], ["Al", 0.9963, 0.0766, 0.7411], ["Al", 0.0056, 0.8431, 0.6403], ["O", 0.159, 0.5226, 0.6182], ["N", 0.7962, 0.6409, 0.8067], ["N", 0.9763, 0.9638, 0.7733], ["Al", 0.1839, 0.5093, 0.949], ["O", 0.9993, 0.8624, 0.6784], ["O", 0.8643, 0.6894, 0.6259], ["La", 0.0311, 0.7437, 0.8177], ["N", 0.3238, 0.9394, 0.6875], ["La", 0.2651, 0.8317, 0.9001], ["La", 0.5347, 0.8445, 0.6495], ["La", 0.3196, 0.3215, 0.9308], ["Al", 0.7901, 0.2702, 0.8724], ["Al", 0.8619, 0.7504, 0.7038], ["O", 0.3992, 0.353, 0.8759], ["O", 0.0038, 0.5184, 0.8045], ["Al", 0.6533, 0.1837, 0.6435], ["O", 0.798, 0.1574, 0.6315], ["N", 0.9525, 0.4191, 0.7112], ["Al", 0.6767, 0.5186, 0.9486], ["N", 0.8634, 0.0827, 0.7169], ["O", 0.495, 0.4898, 0.7305], ["O", 0.6675, 0.3618, 0.9613], ["O", 0.9782, 0.4044, 0.8781], ["O", 0.5348, 0.9248, 0.8619], ["Al", 0.7075, 0.4915, 0.8795], ["La", 0.1239, 0.4889, 0.6693], ["Al", 0.5101, 0.0572, 0.7035], ["O", 0.6354, 0.1672, 0.6797], ["O", 0.2465, 0.6962, 0.7273], ["O", 0.0439, 0.2521, 0.7533], ["Al", 0.3218, 0.9852, 0.6487]]}, "definitions": "The barrier for holes is the channel's valence edge less the insulator's, and that for electrons is the insulator's conduction edge less the channel's. By our own rule, the glass's valence edge passes over one filled level for every 20 anions, which in oxides usually puts it 0.2 to 0.7 eV under the highest, and with nitrogen can put it further. Its conduction edge passes over up to as many empty levels that are spread over fewer than ten atoms.", "run_times": ["r²SCAN and HSE06 on the channel's crystal (4 atoms): 11 s on 16 vCPUs (Intel Xeon).", "melt, quench and vibrations of the glass with PET-MAD, 6 runs (115 atoms): 1,053 to 2,786 s each on 4 vCPUs (AMD EPYC, Intel Xeon).", "r²SCAN relaxation of the glass in the DFT code, 6 runs (115 atoms): 162 to 498 s each on 16 vCPUs (AMD EPYC, Intel Xeon).", "levels of the glass in the DFT code, once with HSE06 and twice with dielectric-dependent PBE0, 6 runs (115 atoms): 382 to 1,096 s each on 16 vCPUs (AMD EPYC, Intel Xeon).", "melt and quench of the insulator on the channel with PET-MAD, 10 runs (291 atoms): 947 to 2,076 s each on 16 vCPUs (AMD EPYC).", "r²SCAN relaxation of the stack in the DFT code, 10 runs (381 atoms): 476 to 1,132 s each on 16 vCPUs (Intel Xeon)."]}